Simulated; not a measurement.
{"formula": "Ta2O5", "space_group": "P2/m", "property": "electric field gradients and quadrupole couplings", "method": {"name": "r²SCAN", "program": "dft", "known_error": "In our tests on 74 crystals, 83 quadrupole couplings of various elements lay typically 10% from the measured ones, and within 25% four times in five, though small ones can be far off."}, "notes": ["The gradients are for atoms at rest. Vzz is the tensor's principal value of largest size. A coupling is the size of eQVzz/h, for the isotope's tabulated quadrupole moment Q (Stone, IAEA, INDC(NDS)-0833, 2021). A site's number counts its element's sites in the structure's order.", "Spin–orbit coupling is left out, which can move the gradients at and beside Ta. In our tests it moved some heavy elements' by next to nothing, and Bi's in Bi₂Se₃ by over half.", "The remaining notes are on the crystal's structure and ground state.", "The gap in r²SCAN is typically 20 to 30% too narrow, by our tests."], "caution": "Some of these results are doubtful; see the notes after them.", "structure": {"cell": {"a": 6.288, "b": 3.781, "c": 40.743, "beta": 91.92}, "sites": [["Ta", "2m", 0.2107, 0, 0.9311], ["Ta", "2m", 0.2222, 0, 0.6572], ["Ta", "2m", 0.2358, 0, 0.3836], ["Ta", "2m", 0.2406, 0, 0.8415], ["Ta", "2m", 0.2479, 0, 0.1102], ["Ta", "2m", 0.254, 0, 0.5678], ["Ta", "2m", 0.2677, 0, 0.2942], ["Ta", "2m", 0.2795, 0, 0.0208], ["Ta", "2m", 0.2872, 0, 0.7464], ["Ta", "2m", 0.3009, 0, 0.4727], ["Ta", "2m", 0.3146, 0, 0.1991], ["O", "1a", 0, 0, 0], ["O", "2m", 0.0034, 0, 0.2716], ["O", "2m", 0.0103, 0, 0.4547], ["O", "2m", 0.0244, 0, 0.1809], ["O", "2m", 0.0851, 0, 0.885], ["O", "2m", 0.0968, 0, 0.6112], ["O", "2m", 0.1104, 0, 0.3376], ["O", "2m", 0.1233, 0, 0.0642], ["O", "2m", 0.3578, 0, 0.796], ["O", "2m", 0.3716, 0, 0.5224], ["O", "2m", 0.3842, 0, 0.9747], ["O", "2m", 0.3853, 0, 0.2488], ["O", "2m", 0.39, 0, 0.7012], ["O", "2m", 0.4036, 0, 0.4276], ["O", "2m", 0.4175, 0, 0.154], ["O", "2m", 0.4808, 0, 0.9103], ["O", "2m", 0.4932, 0, 0.6368], ["O", "2n", 0.1845, 0.5, 0.9382], ["O", "2n", 0.1966, 0.5, 0.6641], ["O", "2n", 0.2103, 0.5, 0.3905], ["O", "2n", 0.2223, 0.5, 0.1171], ["O", "2n", 0.2565, 0.5, 0.7523], ["O", "2n", 0.2702, 0.5, 0.4787], ["O", "2n", 0.2762, 0.5, 0.849], ["O", "2n", 0.2834, 0.5, 0.2051], ["O", "2n", 0.2896, 0.5, 0.5753], ["O", "2n", 0.3033, 0.5, 0.3017], ["O", "2n", 0.3089, 0.5, 0.0279]], "relaxed_in": "r²SCAN", "starting_structure": "a calculated one from the Materials Project"}, "values": {"sites": {"Ta1": {"Vzz_1e21_V_per_m2": -34.9, "asymmetry": 0.81, "isotope": "181Ta", "quadrupole_coupling_size_MHz": 2674, "highest_NQR_line_MHz": 533}, "Ta2": {"Vzz_1e21_V_per_m2": -35.0, "asymmetry": 0.72, "isotope": "181Ta", "quadrupole_coupling_size_MHz": 2684, "highest_NQR_line_MHz": 544}, "Ta3": {"Vzz_1e21_V_per_m2": -35.0, "asymmetry": 0.72, "isotope": "181Ta", "quadrupole_coupling_size_MHz": 2684, "highest_NQR_line_MHz": 544}, "Ta4": {"Vzz_1e21_V_per_m2": -33.0, "asymmetry": 0.67, "isotope": "181Ta", "quadrupole_coupling_size_MHz": 2532, "highest_NQR_line_MHz": 517}, "Ta5": {"Vzz_1e21_V_per_m2": -34.9, "asymmetry": 0.76, "isotope": "181Ta", "quadrupole_coupling_size_MHz": 2678, "highest_NQR_line_MHz": 539}, "Ta6": {"Vzz_1e21_V_per_m2": -33.0, "asymmetry": 0.67, "isotope": "181Ta", "quadrupole_coupling_size_MHz": 2528, "highest_NQR_line_MHz": 516}, "Ta7": {"Vzz_1e21_V_per_m2": -33.0, "asymmetry": 0.67, "isotope": "181Ta", "quadrupole_coupling_size_MHz": 2530, "highest_NQR_line_MHz": 517}, "Ta8": {"Vzz_1e21_V_per_m2": -34.7, "asymmetry": 0.85, "isotope": "181Ta", "quadrupole_coupling_size_MHz": 2657, "highest_NQR_line_MHz": 526}, "Ta9": {"Vzz_1e21_V_per_m2": 37.5, "asymmetry": 0.74, "isotope": "181Ta", "quadrupole_coupling_size_MHz": 2874, "highest_NQR_line_MHz": 580}, "Ta10": {"Vzz_1e21_V_per_m2": 37.5, "asymmetry": 0.74, "isotope": "181Ta", "quadrupole_coupling_size_MHz": 2875, "highest_NQR_line_MHz": 580}, "Ta11": {"Vzz_1e21_V_per_m2": 37.6, "asymmetry": 0.72, "isotope": "181Ta", "quadrupole_coupling_size_MHz": 2884, "highest_NQR_line_MHz": 583}, "O1": {"Vzz_1e21_V_per_m2": 3.86, "asymmetry": 0.07, "Vzz_axis": "at 16° to its shortest bond (to Ta)", "isotope": "17O", "quadrupole_coupling_size_MHz": 2.39, "highest_NQR_line_MHz": 0.716}, "O2": {"Vzz_1e21_V_per_m2": -3.3, "asymmetry": 0.95, "Vzz_axis": "along b", "isotope": "17O", "quadrupole_coupling_size_MHz": 2.04, "highest_NQR_line_MHz": 0.544}, "O3": {"Vzz_1e21_V_per_m2": -3.29, "asymmetry": 0.96, "Vzz_axis": "along b", "isotope": "17O", "quadrupole_coupling_size_MHz": 2.04, "highest_NQR_line_MHz": 0.542}, "O4": {"Vzz_1e21_V_per_m2": -3.34, "asymmetry": 0.93, "Vzz_axis": "along b", "isotope": "17O", "quadrupole_coupling_size_MHz": 2.07, "highest_NQR_line_MHz": 0.554}, "O5": {"Vzz_1e21_V_per_m2": -5.3, "asymmetry": 0.14, "Vzz_axis": "along b", "isotope": "17O", "quadrupole_coupling_size_MHz": 3.28, "highest_NQR_line_MHz": 0.98}, "O6": {"Vzz_1e21_V_per_m2": -5.34, "asymmetry": 0.16, "Vzz_axis": "along b", "isotope": "17O", "quadrupole_coupling_size_MHz": 3.3, "highest_NQR_line_MHz": 0.986}, "O7": {"Vzz_1e21_V_per_m2": -5.34, "asymmetry": 0.16, "Vzz_axis": "along b", "isotope": "17O", "quadrupole_coupling_size_MHz": 3.3, "highest_NQR_line_MHz": 0.986}, "O8": {"Vzz_1e21_V_per_m2": -5.3, "asymmetry": 0.13, "Vzz_axis": "along b", "isotope": "17O", "quadrupole_coupling_size_MHz": 3.28, "highest_NQR_line_MHz": 0.98}, "O9": {"Vzz_1e21_V_per_m2": -3.74, "asymmetry": 0.68, "Vzz_axis": "along b", "isotope": "17O", "quadrupole_coupling_size_MHz": 2.31, "highest_NQR_line_MHz": 0.646}, "O10": {"Vzz_1e21_V_per_m2": -3.72, "asymmetry": 0.7, "Vzz_axis": "along b", "isotope": "17O", "quadrupole_coupling_size_MHz": 2.3, "highest_NQR_line_MHz": 0.641}, "O11": {"Vzz_1e21_V_per_m2": -5.3, "asymmetry": 0.12, "Vzz_axis": "along b", "isotope": "17O", "quadrupole_coupling_size_MHz": 3.28, "highest_NQR_line_MHz": 0.981}, "O12": {"Vzz_1e21_V_per_m2": -3.72, "asymmetry": 0.7, "Vzz_axis": "along b", "isotope": "17O", "quadrupole_coupling_size_MHz": 2.3, "highest_NQR_line_MHz": 0.64}, "O13": {"Vzz_1e21_V_per_m2": -5.36, "asymmetry": 0.41, "Vzz_axis": "along b", "isotope": "17O", "quadrupole_coupling_size_MHz": 3.32, "highest_NQR_line_MHz": 0.966}, "O14": {"Vzz_1e21_V_per_m2": -5.36, "asymmetry": 0.41, "Vzz_axis": "along b", "isotope": "17O", "quadrupole_coupling_size_MHz": 3.32, "highest_NQR_line_MHz": 0.965}, "O15": {"Vzz_1e21_V_per_m2": -5.32, "asymmetry": 0.43, "Vzz_axis": "along b", "isotope": "17O", "quadrupole_coupling_size_MHz": 3.29, "highest_NQR_line_MHz": 0.955}, "O16": {"Vzz_1e21_V_per_m2": 3.76, "asymmetry": 0.17, "Vzz_axis": "at 18° to its shortest bond (to Ta)", "isotope": "17O", "quadrupole_coupling_size_MHz": 2.33, "highest_NQR_line_MHz": 0.693}, "O17": {"Vzz_1e21_V_per_m2": 3.63, "asymmetry": 0.26, "Vzz_axis": "at 19° to its shortest bond (to Ta)", "isotope": "17O", "quadrupole_coupling_size_MHz": 2.25, "highest_NQR_line_MHz": 0.665}, "O18": {"Vzz_1e21_V_per_m2": 2.51, "asymmetry": 0.51, "Vzz_axis": "along b (towards a neighbouring Ta)", "isotope": "17O", "quadrupole_coupling_size_MHz": 1.55, "highest_NQR_line_MHz": 0.445}, "O19": {"Vzz_1e21_V_per_m2": 2.39, "asymmetry": 0.51, "Vzz_axis": "along b (towards a neighbouring Ta)", "isotope": "17O", "quadrupole_coupling_size_MHz": 1.48, "highest_NQR_line_MHz": 0.424}, "O20": {"Vzz_1e21_V_per_m2": 2.39, "asymmetry": 0.51, "Vzz_axis": "along b (towards a neighbouring Ta)", "isotope": "17O", "quadrupole_coupling_size_MHz": 1.48, "highest_NQR_line_MHz": 0.424}, "O21": {"Vzz_1e21_V_per_m2": 2.42, "asymmetry": 0.53, "Vzz_axis": "along b (towards a neighbouring Ta)", "isotope": "17O", "quadrupole_coupling_size_MHz": 1.5, "highest_NQR_line_MHz": 0.428}, "O22": {"Vzz_1e21_V_per_m2": -2.18, "asymmetry": 0.97, "isotope": "17O", "quadrupole_coupling_size_MHz": 1.35, "highest_NQR_line_MHz": 0.359}, "O23": {"Vzz_1e21_V_per_m2": -2.18, "asymmetry": 0.98, "isotope": "17O", "quadrupole_coupling_size_MHz": 1.35, "highest_NQR_line_MHz": 0.359}, "O24": {"Vzz_1e21_V_per_m2": 2.91, "asymmetry": 0.5, "Vzz_axis": "along b (towards a neighbouring Ta)", "isotope": "17O", "quadrupole_coupling_size_MHz": 1.8, "highest_NQR_line_MHz": 0.517}, "O25": {"Vzz_1e21_V_per_m2": -2.22, "asymmetry": 0.98, "isotope": "17O", "quadrupole_coupling_size_MHz": 1.37, "highest_NQR_line_MHz": 0.364}, "O26": {"Vzz_1e21_V_per_m2": 2.94, "asymmetry": 0.49, "Vzz_axis": "along b (towards a neighbouring Ta)", "isotope": "17O", "quadrupole_coupling_size_MHz": 1.82, "highest_NQR_line_MHz": 0.524}, "O27": {"Vzz_1e21_V_per_m2": 2.94, "asymmetry": 0.49, "Vzz_axis": "along b (towards a neighbouring Ta)", "isotope": "17O", "quadrupole_coupling_size_MHz": 1.82, "highest_NQR_line_MHz": 0.524}, "O28": {"Vzz_1e21_V_per_m2": 2.54, "asymmetry": 0.53, "Vzz_axis": "along b (towards a neighbouring Ta)", "isotope": "17O", "quadrupole_coupling_size_MHz": 1.57, "highest_NQR_line_MHz": 0.449}}}, "ground_state": {"method": "r²SCAN", "program": "dft", "energy_above_hull_meV_per_atom": 26, "magnetic_order": "none"}, "notes_on_the_results": {"notes": ["By Löwdin's projections, O13's p orbital along the axis of Vzz holds 1.74 electrons, and the two across it 1.62 each on average; O14's p orbital along the axis of Vzz holds 1.74 electrons, and the two across it 1.62 each on average; O7's p orbital along the axis of Vzz holds 1.74 electrons, and the two across it 1.63 each on average. These counts move charge from anions to cations, so they compare only between sites with like neighbours, and to about 0.03 electron. In our tests an imbalance of under 0.2 electron followed the gradient poorly.", "Where the asymmetry is near 1, Vzz's sign and axis say little.", "The remaining notes are on the crystal's structure and ground state.", "The crystal's relaxation began in space group Pm with 77 atoms in the primitive cell, and ended within 0.03 Å of the higher symmetry of space group P2/m.", "The crystal lies 26 meV per atom above another structure of this formula, one built by analogy with a form of Nb₂O₅, in space group C2/c.", "Another structure of this formula, one from the Materials Project in space group C2/m, lies 12 meV per atom below the crystal."]}, "run_times": {"this_property": ["r²SCAN single point with electric field gradients (77 atoms, 50 k-points): 85 s on 16 vCPUs (AMD EPYC).", "r²SCAN single point (77 atoms, 50 k-points): 2.3 min on 16 vCPUs (AMD EPYC).", "Together these used 60 vCPU-minutes."]}}